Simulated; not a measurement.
{"step": "MoCp2Cl2* → MoCp2Cl* + Cl*", "covered_by": "CO*, 16 in the cell, or 9.1 a nm²", "abbreviations": {"Cp": "cyclopentadienyl, C5H5"}, "face": "Mo(110)", "about": "Part of a network of reactions for the thermal atomic layer deposition of Mo on itself. The slab was cut from the crystal at rev-vdW-DF2's lattice (a = 3.149 Å), and is 6.7 Å thick, with its lowest 50% of atoms held. In rev-vdW-DF2's tests of this slab with Cl, CO and an adatom, a finer k-mesh than the energies' moved an energy of adsorption by up to 0.03 eV (1.5%), a wider cell (where the site was the same) by 0.02 eV (0.8%), and more held layers by 0.02 eV (0.9%), where the percentages are of those energies' mean size. ", "method": "Plane-wave PAW DFT in our DFT code. rev-vdW-DF2 made the structures and vibrations, from starts that learned potentials proposed, and r²SCAN+rVV10, optB88-vdW and RPBE are single points on those structures. optB88-vdW is close kin to rev-vdW-DF2, so their agreement shows little. RPBE has no dispersion, so it binds large fragments too weakly, to the slab and to each other. A star marks what is adsorbed. Energies are electronic, with no zero-point energy unless they say so. PET-MAD ran with D3 dispersion. The slab is Mo100, with its lowest 50 atoms held, in a cell of 1.75 nm² by 27.5 Å, with a dipole correction. Its k-mesh is 2×2 shifted for structures and 3×3 for energies, which are extrapolated from a Gaussian smearing of 0.2 eV. Each energy had a search for lower electronic states. rev-vdW-DF2's also tested for a magnet, and the other methods have spin only where it found one. In a bond or a structure the slab's atoms are marked (s) and the layer's (l), and z is from the slab's highest atom under the layer alone. Atoms count as bonded within 1.22 times the sum of their covalent radii plus 0.1 Å, and hollows of different stacking aren't told apart. Wavenumbers are with the slab held still, so by the reduced mass the stretch of a bond to one of its atoms is too low, by up to about half where that atom is much the lighter. The layer is held still too, so the stretch of a heavy atom's bond to one of its light atoms can be several times too low. The layer's copies are spectators, and whatever the equation names is added to them. Every structure has that same count, which stay whole on the slab but are arranged anew, and its energy is taken against the layer alone, as its own search arranged it, which needn't be the lowest way. What is added can squeeze the spectators into the rest of a small cell, which can cost more than on a wide face at this coverage. Only a metal atom that is added, bare or in a complex, may bond to spectators, and not if one of its ligands is their like. Any other bond to one counts as another species, and so as another step. Whether such a layer would form, or last at a process's temperature, isn't tested here. Each reactant and product is at its lowest found, in a cell of its own with the whole layer. But MoCp2Cl2* was sought by landing the free molecule, so a lower form may lie behind a barrier. A path may pass through such a form, and the values still count from the given one.", "the_layer_alone_in_rev-vdW-DF2": {"copies_by_their_bonds": {"C to 1 Mo": 5, "C to 3 Mo": 4, "C to 2 Mo": 3, "C to 2 Mo; O to 1 Mo": 2, "C to 3 Mo; O to 1 Mo": 1, "C to 4 Mo; O to 2 Mo": 1}}, "search": "The learned potential PET-MAD began 18 scans and 40 guesses with the bonds half made, tried tops in 80 further arrangements of the spectators, and refined the lowest. A further search put DFT's top on the clean face among the spectators. Another search began from a low pose of MoCp2Cl2* that DFT had relaxed. DFT tried only the lowest few paths, and a lower one may exist. Moves between sites, of the spectators too, are taken to be faster than the step.", "known_errors": ["Against 15 barriers of small molecules on Ru, Rh, Ir and NiAl, derived from measurements (three are those of functionals that match molecular beams, one of them RPBE), the mean absolute error was 0.41 eV (46% of the mean size) in rev-vdW-DF2, 0.50 (55%) in r²SCAN+rVV10, 0.35 (39%) in optB88-vdW and 0.16 (18%) in RPBE. On average rev-vdW-DF2 put the 7 from the gas 0.56 eV (77%) too low, the 5 splittings on the surface 0.29 eV (31%) too low and the 3 recombinations 0.28 eV (22%) too high. In rev-vdW-DF2, 29 differences between them of over 0.2 eV (0.87 on average) were 58% off, and 86% had the right sign. So rev-vdW-DF2 missed our pass mark (0.2 eV and 25%, with differences under 50% off and 85% right in sign). RPBE met it. Trends between faces are barely tested. No measured case had a halogen, a precursor or a large ligand, or was on Mo or a silicide.", "In all 26 whole reactions that were checked against tabulated enthalpies (of metal halides, carbonyls and RuO₄), all four methods put the way from the gaseous precursor to the film too far uphill, by a mean 1.6 to 1.9 eV a molecule (47% to 57% of the mean size). Their spread doesn't show this error, and how it's shared among the steps is unknown.", "That check is of clean faces. Among spectators only two values were checked, water's binding among O on Ru and CO's barrier to burning among O on Rh (with 0.44 of a layer, against the measured 0.5), and the mean absolute error was 0.18 eV (20% of the mean size) in rev-vdW-DF2, 0.33 (37%) in r²SCAN+rVV10, 0.18 (21%) in optB88-vdW and 0.27 (30%) in RPBE. These are too few for a pass.", "A lower arrangement may exist. A fragment that is no step's reactant has seldom had such a start.", "Of 161 random states and tops on covered faces, a search twice as long from another seed found one lower by over 0.1 eV for 29 (18%), by 1.12 eV at most, and only a higher one for 25. It found one for 1 of the 2 that had none.", "In 14 random cases with no spin in the narrower cells, VASP's r²SCAN+rVV10 gave the saddles' heights over their two ends within 0.008 eV of this program's on average (1.0% of their mean size), and 0.04 eV at worst."], "outcome": "The top is a saddle that was converged on DFT's forces, with a negative curvature along its mode. DFT relaxations from its two sides gave the structures before and after it. Those could stop at 0.05 eV/Å, so either may be a shelf and no true minimum.", "top_above_the_reactants_eV": {"covered": {"rev-vdW-DF2": 0.32, "r²SCAN+rVV10": 0.21, "optB88-vdW": 0.43, "RPBE": 0.16, "range": "0.27 eV, 96% of their mean size (0.22 eV without RPBE)"}, "clean": {"rev-vdW-DF2": 0.26, "r²SCAN+rVV10": 0.28, "optB88-vdW": 0.28, "RPBE": 0.29}}, "top_above_the_free_molecule_eV": {"covered": {"rev-vdW-DF2": -2.35, "r²SCAN+rVV10": -2.77, "optB88-vdW": -2.44, "RPBE": 0.17, "range": "2.94 eV, 152% of their mean size (0.42 eV without RPBE)", "signs": "differ, but only by RPBE's"}, "clean": {"rev-vdW-DF2": -3.02, "r²SCAN+rVV10": -3.32, "optB88-vdW": -2.81, "RPBE": -0.64}}, "rise_of_the_top_from_the_clean_face_eV": {"rev-vdW-DF2": 0.67, "r²SCAN+rVV10": 0.56, "optB88-vdW": 0.37, "RPBE": 0.8, "range": "0.43 eV, 72% of their mean size (0.30 eV without RPBE)", "signs": "agree"}, "rates": {"about": "By transition-state theory, at kT/h over the highest in free energy of the top and the two sides, with no tunnelling, diffusion or count of equivalent paths. Where two fragments meet, a constant is per site, and is to be multiplied by both coverages. The adsorbate's atoms vibrate harmonically on a rigid slab, with imaginary modes and those under 50 cm⁻¹ raised to that, which understates the entropy of what is loosely bound. They leave out the layer's own vibrations and the entropy of its arrangements. The products apart have no energy here, so no rise to them is counted.", "°C": [200, 300, 400], "forward": {"rev-vdW-DF2_zero_point_change_to_the_top_eV": -0.02, "rev-vdW-DF2_prefactor_over_the_top_at_300_°C_per_s": "4.7e+12", "log10_rate_constant_per_s": {"rev-vdW-DF2": [9.4, 10.0, 10.4], "r²SCAN+rVV10": [10.6, 11.0, 11.3], "optB88-vdW": [8.2, 9.0, 9.6], "RPBE": [11.1, 11.4, 11.6], "range": [2.9, 2.4, 2.0], "range_without_RPBE": [2.4, 2.0, 1.7]}}, "from_the_gas": {"about": "Of an ideal gas that is trapped at every collision, and then either leaves or takes this step, on 15 sites a nm². It assumes a free way to where the path begins, which may be a ready hole in the layer, so the real chance may be orders of magnitude lower.", "collisions_per_site_and_s_at_10_Pa": [4700.0, 4300.0, 3900.0], "log10_chance_per_collision_if_the_way_in_is_free": {"rev-vdW-DF2": [0.0, 0.0, 0.0], "r²SCAN+rVV10": [0.0, 0.0, 0.0], "optB88-vdW": [0.0, 0.0, 0.0], "RPBE": [-8.2, -7.7, -7.3], "range": [8.2, 7.7, 7.3], "range_without_RPBE": [0.0, 0.0, 0.0]}}}, "in_rev-vdW-DF2": {"apart": {"MoCp2Cl2*": "Cl to 1 Mo (×2)"}, "along_the_path": {"before": {"eV_against_the_top_on_the_structures_mesh": -0.22, "parting_Mo1–Cl22_Å": 2.6, "bonded": "Cl to 2 Mo; Cl to 1 Mo"}, "top": {"eV_against_the_top_on_the_structures_mesh": 0.0, "parting_Mo1–Cl22_Å": 3.37, "bonded": "Cl to 3 Mo; Cl to 1 Mo"}, "after": {"eV_against_the_top_on_the_structures_mesh": -0.04, "parting_Mo1–Cl22_Å": 3.83, "bonded": "Cl to 3 Mo; Cl to 1 Mo"}}, "at_the_top": {"bonds_to_the_slab_Å": {"Cl22–Mo(s)": [2.48, 2.5, 2.73], "Cl23–Mo(s)": [2.5]}, "own_bonds_Å": {"Mo1–C2": 2.34, "Mo1–C4": 2.33, "C2–C4": 1.41, "Mo1–C6": 2.31, "C4–C6": 1.44, "Mo1–C8": 2.28, "C6–C8": 1.42, "Mo1–C10": 2.25, "C2–C10": 1.43, "C8–C10": 1.44, "Mo1–C12": 2.27, "Mo1–C14": 2.28, "C12–C14": 1.43, "Mo1–C16": 2.35, "C14–C16": 1.43, "Mo1–C18": 2.32, "C16–C18": 1.41, "Mo1–C20": 2.28, "C12–C20": 1.43, "C18–C20": 1.44, "Mo1–Cl23": 2.49}, "bader_charge_e": -0.04, "bader_charges_e": {"Mo1": 1.31, "C2": -0.09, "C4": -0.11, "C6": -0.12, "C8": -0.12, "C10": -0.14, "C12": -0.12, "C14": -0.12, "C16": -0.09, "C18": -0.12, "C20": -0.13, "Cl22": -0.54, "Cl23": -0.58}, "work_function_eV": {"the_layer_alone": 6.41, "with_it": 4.64}, "moment_of_the_cell_μB": 0.68, "wavenumbers_cm-1": "47i 40 51 55 65 92 96 107 129 149 156 199 203 246 253 316 325 338 357 380 403 569 573 579 584 790 806 812 814 818 819 827 828 849 860 899 906 916 924 982 983 1013 1015 1042 1052 1054 1065 1109 1112 1243 1244 1332 1339 1356 1368 1392 1394 1423 1428 3143 3146 3147 3155 3159 3161 3167 3172 3174 3178", "to_the_nearest_spectators_Å": ["H3–O(l) 2.34", "H11–O(l) 2.49", "H17–O(l) 2.54"], "structure_Å": "Mo1 0.00 0.00 4.48; C2 -2.23 -0.63 4.80; H3 -2.59 -1.62 4.53; C4 -1.70 -0.24 6.05; H5 -1.61 -0.88 6.93; C6 -1.34 1.15 5.98; H7 -0.95 1.75 6.79; C8 -1.60 1.62 4.66; H9 -1.49 2.64 4.30; C10 -2.12 0.50 3.93; H11 -2.42 0.50 2.88; C12 1.94 1.03 5.05; H13 2.15 2.08 4.88; C14 2.25 -0.06 4.16; H15 2.66 0.05 3.17; C16 1.94 -1.29 4.80; H17 2.04 -2.28 4.36; C18 1.37 -1.00 6.06; H19 1.02 -1.73 6.78; C20 1.40 0.43 6.23; H21 1.09 0.96 7.12; Cl22 0.64 1.90 1.77; Cl23 -0.15 -1.36 2.40; Mo(s) -0.67 1.17 -0.21; Mo(s) 2.04 1.18 -0.17; Mo(s) 1.15 3.81 -0.11; Mo(s) 0.20 -1.39 -0.08; O(l) -3.29 -2.31 2.40; O(l) -4.87 0.22 2.60; O(l) 1.95 -4.34 2.88"}}, "notes": ["MoCp2Cl2* is bound differently on the clean face (Mo to 1 Mo; C to 2 Mo (×2); C to 1 Mo (×3); H to 1 Mo; Cl to 2 Mo; Cl to 1 Mo), so the two faces' values are of unlike states.", "The two faces' tops are bound in unlike ways, so their difference includes a change of path."], "doubts": ["The barrier to getting through the layer from the gas has no estimate here, and may be what limits this step.", "Some of these results are doubtful; see the notes after them."], "notes_on_the_results": {"doubts": ["In rev-vdW-DF2 1 of 9 starts of MoCp2Cl2* didn't stay as they were. The lowest of those became MoH(cyclo[CCHCHCHCH])CpCl2*, 0.60 eV above the given state, which may be short-lived.", "In rev-vdW-DF2 1 of 5 starts of MoCp2Cl2* on the clean face didn't stay as they were. The lowest of those became Mo(cyclo[CCHCHCHCH])CpCl* + Cl* + H*, 3.15 eV below the given state, which may be short-lived.", "On PET-MAD 28 of 64 starts of MoCp2Cl2* on the clean face broke up, so it may split as it lands. Its state is only the lowest that stayed whole."]}, "run_times": ["a search for a fragment's layers with the learned potential PET-MAD (166 atoms): 9,360 s on 16 vCPUs (AMD EPYC).", "anneals by molecular dynamics, and relaxations with a learned potential, and not DFT (132 atoms): 78 s on one shared H100.", "relaxations with a learned potential, and not DFT (132 atoms): 2 s on one shared H100.", "rev-vdW-DF2 relaxation of a slab in our DFT code, 4 runs (132 atoms): 332 to 587 s each on 16 vCPUs (AMD EPYC, Intel Xeon).", "rev-vdW-DF2 single point on a slab in our DFT code, with a search for lower electronic states, 2 runs (132 atoms): 164 to 453 s each on 16 vCPUs (AMD EPYC, Intel Xeon).", "a search for a fragment's poses with the learned potential PET-MAD (123 atoms): 696 s on 16 vCPUs (AMD EPYC).", "a search for a step's saddles with the learned potential PET-MAD, 4 runs (123 to 155 atoms): 2,271 to 6,447 s each on 16 vCPUs (AMD EPYC, AMD EPYC 9755, Intel Xeon).", "a search for a fragment's poses among spectators with the learned potential PET-MAD (155 atoms): 1,063 s on 16 vCPUs (Intel Xeon).", "rev-vdW-DF2 search for a saddle and its ends in our DFT code, with the learned potential PET-MAD choosing the steps, 4 runs (155 atoms): 2,111 to 30,165 s each on 16 vCPUs (AMD EPYC, Intel Xeon).", "a run of our DFT code that needed more memory, 2 runs (132 to 155 atoms): 203 to 247 s each on 16 vCPUs (AMD EPYC).", "rev-vdW-DF2 single point on a slab in our DFT code, with a search for lower electronic states, 2 runs (132 to 155 atoms): 554 to 1,333 s each on 32 vCPUs (AMD EPYC, Intel Xeon).", "r²SCAN+rVV10 single point on a slab in our DFT code, with a search for lower electronic states (132 atoms): 353 s on 16 vCPUs (AMD EPYC).", "optB88-vdW single point on a slab in our DFT code, with a search for lower electronic states (132 atoms): 203 s on 16 vCPUs (Intel Xeon).", "RPBE single point on a slab in our DFT code, with a search for lower electronic states (132 atoms): 350 s on 16 vCPUs (Intel Xeon).", "rev-vdW-DF2 relaxation of a held top in our DFT code, with the learned potential PET-MAD choosing the steps, 2 runs (155 atoms): 688 to 1,715 s each on 16 vCPUs (Intel Xeon).", "r²SCAN+rVV10 single point on a slab in our DFT code, with a search for lower electronic states (155 atoms): 675 s on 32 vCPUs (AMD EPYC).", "optB88-vdW single point on a slab in our DFT code, with a search for lower electronic states (155 atoms): 336 s on 32 vCPUs (AMD EPYC).", "RPBE single point on a slab in our DFT code, with a search for lower electronic states (155 atoms): 217 s on 32 vCPUs (AMD EPYC).", "rev-vdW-DF2 force constants of an adsorbate by finite differences in our DFT code, 4 runs (155 atoms): 1,696 to 2,498 s each on 16 vCPUs (AMD EPYC, Intel Xeon)."]}